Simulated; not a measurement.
{"formula": "Cs2Hg3Se4", "space_group": "Ibam", "property": "band gap under pressure", "method": {"name": "r²SCAN+rVV10, from cells of slightly less and more volume with the shape and atoms relaxed, at 0 K", "program": "dft", "known_error": "In our tests of r²SCAN on nine mostly stiff crystals without moments, the gap's dE/d ln V was on average 1.0 eV from the measured one and its dE/dP 7 meV per GPa, though a soft crystal's error per GPa can be many times that."}, "notes": ["The slopes leave out spin–orbit coupling, which can change them.", "The remaining notes are on the crystal's structure and ground state.", "The gap in r²SCAN+rVV10 is typically 20 to 30% too narrow, by our tests."], "values": {"gap_slope_with_pressure_meV_per_GPa": 45.7, "gap_slope_with_log_volume_eV": -1.13, "least_direct_gap_slope_with_log_volume_eV": -1.13, "hydrostatic_bulk_modulus_GPa": 24.8}, "structure": {"cell": {"a": 6.456, "b": 12.11, "c": 14.77}, "sites": [["Cs", "8j", 0.2326, 0.3811, 0], ["Hg", "4a", 0, 0, 0.25], ["Hg", "8g", 0, 0.3366, 0.25], ["Se", "16k", 0.2184, 0.133, 0.1385]], "relaxed_in": "r²SCAN+rVV10", "starting_structure": "a calculated one from the Materials Project"}, "ground_state": {"method": "r²SCAN+rVV10", "program": "dft", "energy_above_hull_meV_per_atom": 0, "band_gap_eV": 1.75, "band_gap_with_spin_orbit_eV": 1.7, "magnetic_order": "none"}, "notes_on_the_results": {"notes": ["With 2% less and more volume (steps of 0.02 in ln V), and the shape and atoms relaxed, the pressure changes by +0.52 and −0.47 GPa, which is a bulk modulus of 24.8 GPa. Each 1% of volume changes a by 0.35%, b by 0.26% and c by 0.38%.", "The r²SCAN+rVV10 gap changes by +23 meV when squeezed and by −22 meV when stretched, so dE/d ln V is −1.13 eV and dE/dP is 45.7 meV per GPa.", "The gap stays direct, so the least direct gap has nearly the same slope."]}, "run_times": {"this_property": ["r²SCAN+rVV10 relaxation in a fixed cell, 6 runs (18 atoms, 81 k-points): from 15 s (1 step) to 34 s (4 steps) on 16 vCPUs (AMD EPYC), summing to 2.5 min.", "r²SCAN+rVV10 single point with band energies, 3 runs (18 atoms, 24 k-points, bands at 40 k-points): 14 to 16 s each on 16 vCPUs (AMD EPYC), summing to 45 s.", "Together these used 53 vCPU-minutes."]}}